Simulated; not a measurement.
{"film": "amorphous AlN", "guest": "Cs", "method": "Plane-wave PAW DFT in our DFT code, at Γ, in fixed periodic cells with one added atom of the guest. Many starts were proposed by a learned potential, and r²SCAN found every structure here, with a cutoff of 330 eV, coarse grids and a held total spin. Energies are single points at those structures, with a free spin and the program's search for lower electronic states, in r²SCAN, r²SCAN+rVV10 and PBEsol at 570 eV, and in HSE06 and DD-PBE0 at 510 eV. (The cutoffs are smooth, and the program's warnings quote their upper ends, 10% higher.) Another method may prefer another site, spin or path than r²SCAN's. DD-PBE0 is PBE0 with 1/ε∞ of exact exchange, here 0.23. A full shell with a wide gap was tested for a magnetic state only in r²SCAN. There is no spin–orbit coupling, and no thermal or zero-point term. A cell's highest filled and lowest empty Kohn–Sham levels are given where they lie at the guest, shifted for its images, which can put them outside the gap.", "cells": "The film is modelled by 6 periodic cells, with no surface, which were chosen from 12 for a low energy and a wide gap. First the learned potential PET-MAD-S 1.6 quenched them from the melt at a median rate of about 100 K/ps, with springs to keep hot anions from pairing. r²SCAN, in an earlier build of our DFT code, then aged each by keeping whichever of over 100 local disturbances lowered it, and r²SCAN+rVV10 relaxed it to zero stress. This record uses 3 of them.", "check_against_measurements": "We found no measured energy of solution or charge level to check these against. Ten ions' bonds in silica, two silicate glasses and As₂Se₃ were a mean of 3.7% from those in X-ray absorption, and mostly too long, which missed our mark of 3%. The measured ions have compensating charges nearby, which these lack, and six are in a glass of another composition.", "known_errors": "Cells scatter by a median 0.14 eV, and in 10 trials another seed's first search moved the stablest energy by a mean of 0.15 eV (each about 6% of a typical one), and at worst by 0.65 eV. In cells four times as large, 9 energies at charge +1 moved by a mean of 0.02 eV (about 1%), 16 at +2 by 0.10 eV (2%), and 10 at higher charges by 0.25 eV (5%), and at worst by 0.53 eV. About a tenth of charged sites have a potential that is centred away from the guest, and can be further off. VASP's r²SCAN, at the same structures, differed from 21 energies of solution by a mean of 0.04 eV (1.5%). A search twice as hard found a site over 0.1 eV lower for 16 of 81 charges, and ended that much higher for 3. Real films have rarer and deeper sites, and other defects, than a few small cells do, and their density may differ.", "film_alone": {"atoms_in_a_cell": {"Al": 54, "N": 54}, "density_g_per_cm3": 3.11, "r²SCAN_permittivity_at_Γ_as_a_median_of_three_cells": {"static": 9.71, "optical": 4.26}, "gap_at_Γ_eV": {"r²SCAN": 2.81, "r²SCAN+rVV10": 2.77, "PBEsol": 2.27, "HSE06": 3.54, "DD-PBE0": 4.12}}, "definitions": "An energy of solution is that of moving one atom from its own crystal (bcc Cs, relaxed in each semilocal method on a dense mesh), or from the vacuum, to the lowest site found in a cell. Any electrons go to or from the middle of that method's gap. A real contact sets another Fermi level, and each eV higher adds the charge × 1 eV, so a negative energy needn't mean that the metal dissolves. A charge is the whole cell's, and needn't be the guest's oxidation state. Its images are corrected by Kumagai and Oba's scheme. Charges from 0 to +1 were tried. A learned potential relaxed over 100 starts in a cell, in its voids and its bonds, and at each charge r²SCAN relaxed the lowest few and some others. The guest replaces no atom, so a slow reaction with the film could end lower. A charge has values only if r²SCAN leaves no loose electron, hole or spin in the film in at least half of the cells, though the film's own bonds may take up or give a pair of electrons. A level under 0 or over the gap lies in a band. Two of the film's atoms count as bonded up to 0.33 Å over their covalent radii's sum, unless both are Si, Ge, B or P and they share two or more N, O or C neighbours. A bond is listed as broken or made only if their distance also changes by over 0.5 Å, and a metal's contacts with metals, Si or Ge aren't listed.", "stablest_charge_at_mid-gap": {"r²SCAN": "+1", "r²SCAN+rVV10": "+1", "PBEsol": "+1", "HSE06": "+1", "DD-PBE0": "+1"}, "its_mean_energy_of_solution_eV": {"from_its_crystal": {"r²SCAN": 2.66, "r²SCAN+rVV10": 2.23, "PBEsol": 1.94}, "from_the_free_atom": {"r²SCAN": 1.98, "r²SCAN+rVV10": 1.46, "PBEsol": 1.16, "HSE06": 1.79, "DD-PBE0": 1.79}}, "references'_moments_μB": {"the_free_atom": 1.0}, "methods_agree_on": {"the_sign_from_its_crystal": true, "the_sign_from_the_free_atom": true}, "by_charge": {"+1": {"mean_from_its_crystal_eV": {"r²SCAN": 2.66, "r²SCAN+rVV10": 2.23, "PBEsol": 1.94}, "mean_from_the_free_atom_eV": {"r²SCAN": 1.98, "r²SCAN+rVV10": 1.46, "PBEsol": 1.16, "HSE06": 1.79, "DD-PBE0": 1.79}, "r²SCAN_lowest_sites": {"cell 1": {"from_its_crystal_eV": 3.11, "charge_correction_in_that_eV": 0.13, "film's_bonds_changed": {"broken": {"Al–N": 11}, "made": {"Al–N": 14}}, "neighbours_Å": "N 2.74, N 2.76, N 2.86, N 2.88, Al 2.92, Al 2.96, N 3.06, N 3.07, N 3.08, N 3.10, Al 3.13, Al 3.14", "guest's_Bader_charge_e": 0.64, "cell's_moment_μB": 0, "highest_filled_level": {"over_the_film's_valence_edge_eV": 0.04, "share_on_the_guest": 0.06}, "atoms_within_3.6_Å_of_the_guest_xyz": "N -0.66 -2.58 -0.65; N -1.33 0.73 2.31; N 2.57 1.24 -0.22; N -1.77 1.55 -1.66; Al 0.98 -2.23 -1.62; Al 1.77 2.07 1.17; Al 0.17 -0.03 3.05; N 0.13 2.97 0.73; N -0.06 -0.96 -2.91; N 2.37 -1.95 -0.23; N 0.53 -2.00 2.30; Al -0.56 2.86 -1.14; Al -0.59 0.87 -2.95; Al -0.72 -2.83 1.25; Al -1.44 2.45 1.74; Al -3.14 0.58 -1.01; Al 3.36 -0.36 0.18; N 0.69 2.16 -2.53; N 1.60 1.20 2.89; Al -2.81 -0.30 2.16; Al -2.46 -2.58 -0.32; N -2.45 -2.12 1.56"}, "cell 2": {"from_its_crystal_eV": 2.11, "charge_correction_in_that_eV": 0.16, "film's_bonds_changed": {"broken": {"Al–N": 9}, "made": {"Al–N": 9}}, "neighbours_Å": "N 2.77, N 2.83, N 2.85, N 2.91, Al 2.96, Al 3.05, N 3.06, Al 3.13, N 3.23, N 3.24, N 3.25", "guest's_Bader_charge_e": 0.67, "cell's_moment_μB": 0, "highest_filled_level": {"over_the_film's_valence_edge_eV": -0.32, "share_on_the_guest": 0.03}, "atoms_within_3.6_Å_of_the_guest_xyz": "N 0.76 -2.58 0.63; N -0.53 1.93 1.99; N -0.73 0.55 -2.70; N 2.88 -0.39 0.11; Al 0.22 2.09 -2.08; Al -1.65 2.48 0.67; N -2.84 0.79 0.83; Al 0.60 -1.82 2.47; Al -1.73 0.67 2.52; Al -0.87 -2.93 -0.70; Al 2.66 -0.22 -1.76; Al 2.67 0.61 1.65; N 1.57 -1.57 -2.35; N 2.02 1.64 -1.92; N -1.14 -1.12 2.82; N -2.34 -2.24 0.24; Al 0.01 -1.19 -3.14; N -0.85 3.10 -0.99; Al -3.34 -0.71 -0.21; Al 2.75 -2.17 0.51; N 1.92 -0.46 2.97"}, "cell 3": {"from_its_crystal_eV": 2.75, "charge_correction_in_that_eV": 0.22, "film's_bonds_changed": {"broken": {"Al–N": 10}, "made": {"Al–N": 11}}, "neighbours_Å": "N 2.78, N 2.89, N 2.92, Al 2.99, N 3.00, N 3.02, Al 3.03, Al 3.10, N 3.12, N 3.12, Al 3.15, N 3.31", "guest's_Bader_charge_e": 0.7, "cell's_moment_μB": 0, "highest_filled_level": {"over_the_film's_valence_edge_eV": -0.19, "share_on_the_guest": 0.02}, "atoms_within_3.6_Å_of_the_guest_xyz": "N -0.62 -0.44 -2.67; N -0.09 2.25 1.81; N 2.50 -1.38 0.59; Al 1.56 -1.47 2.10; N -0.25 -2.16 2.06; N -2.73 0.50 1.19; Al -0.38 1.43 -2.64; Al 1.82 1.74 1.80; N 1.32 0.26 2.81; N -0.74 2.72 -1.34; Al -1.90 -2.31 0.99; Al 0.42 -2.04 -2.39; N 0.54 -3.13 -0.95; Al -0.38 1.02 3.24; Al -0.41 3.37 0.43; Al -2.42 -0.88 -2.27; N -2.42 -2.27 -1.02; N 3.10 1.63 0.43"}}}}, "charges_with_no_value": {"0": "In r²SCAN an electron lies in the film, away from the guest, in most or all of the cells."}, "doubts": ["Some of these results are doubtful; see the notes after them."], "notes_on_the_results": {"doubts": ["At charge +1 in cell 2, the film ends 0.13 eV lower in r²SCAN once the guest is taken out again, and that gain isn't counted."]}, "run_times": ["the guest's starting places, by geometry alone, 3 runs: 7 to 11 s each on 4 vCPUs (AMD EPYC 9755).", "relaxations with a learned potential, and not DFT, 12 runs (109 atoms): 4 to 23 s each on one shared H100.", "relaxations at each charge, in r²SCAN at the searches' cutoff, in our DFT code, 3 runs (109 atoms): 31 to 35 s each on one H100.", "single points in r²SCAN, then r²SCAN+rVV10, then PBEsol, with the search for lower states, in our DFT code, 6 runs (108 to 109 atoms): 38 to 111 s each on 8 vCPUs (AMD EPYC, AMD EPYC 9755).", "single points in HSE06, then DD-PBE0, with the search for lower states, in our DFT code, 3 runs (108 atoms): 12 to 17 s each on one H200.", "relaxations at each charge, in r²SCAN at the searches' cutoff, in our DFT code: 3 s on 4 vCPUs (AMD EPYC 9755).", "single points in HSE06, then DD-PBE0, with the search for lower states, in our DFT code, 3 runs (109 atoms): 13 to 18 s each on one H100.", "relaxations of the film with the guest taken out, in r²SCAN at the searches' cutoff, in our DFT code, 3 runs (108 atoms): 50 to 115 s each on 4 vCPUs (AMD EPYC 9755).", "single points in r²SCAN, with the search for lower states, in our DFT code, 3 runs (108 atoms): 40 to 46 s each on 8 vCPUs (AMD EPYC 9755).", "the free atom in r²SCAN, in our DFT code (1 atoms): 30 s on 8 vCPUs (AMD EPYC).", "the free atom in r²SCAN+rVV10, in our DFT code (1 atoms): 37 s on 8 vCPUs (AMD EPYC).", "the free atom in PBEsol, in our DFT code (1 atoms): 22 s on 8 vCPUs (AMD EPYC).", "the free atom in HSE06, in our DFT code (1 atoms): 32 s on 8 vCPUs (AMD EPYC).", "the free atom in DD-PBE0, in our DFT code (1 atoms): 49 s on 8 vCPUs (AMD EPYC 9755).", "the guest's own crystal, relaxed in r²SCAN, in our DFT code (1 atoms): 26 s on 8 vCPUs (AMD EPYC).", "the guest's own crystal, relaxed in r²SCAN+rVV10, in our DFT code (1 atoms): 19 s on 8 vCPUs (AMD EPYC).", "the guest's own crystal, relaxed in PBEsol, in our DFT code (1 atoms): 12 s on 8 vCPUs (AMD EPYC)."]}